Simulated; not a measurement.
{"formula": "Ca3Fe2Si3O12", "space_group": "Ia-3d", "property": "magnetic order and moments", "units": {"net spin moment": "μB per formula unit", "spin moment of Fe": "μB"}, "notes": ["An atom's calculated moment is the spin within a sphere whose radius is about 0.4 of its shortest bond. That isn't what is measured: in an ionic crystal it leaves out part of the ion's spin, a tenth in one test. So no difference from a measured moment is worked out.", "The measured volume is a single paper's, mostly at room temperature, and other papers' can differ from it by 1 or 2%.", "A ground state's magnetic order is among collinear orders.", "A ground state's net spin moment is of the spins alone.", "A ground state's spin moment of Fe is of the spin within an atomic sphere.", "A hybrid's magnetic order is among a few collinear orders from r²SCAN's search.", "The starting structure is a measured one from the Crystallography Open Database, with 80 atoms in the primitive cell.", "The ground states with a U are in r²SCAN+U (U = 2.5 eV on Fe) and PBE+U (U = 3.5 eV on Fe).", "Each ground state has the lowest of a few collinear magnetic orders, which needn't be the real crystal's.", "A method without structure_from relaxed the crystal itself. Its time sums all of its runs on this crystal, with any search of magnetic orders. A method with structure_from starts from that ground state, whose runs its time leaves out, and so does one with relaxed_again_from, which then relaxes the crystal by its own method. Runs on elements and free atoms, which many crystals share, are mostly left out too. Machines differ, so like runs' times can differ severalfold. K-points are counted before symmetry."], "calculated": {"the local density approximation": [{"method": "LDA", "program": "our DFT code", "qualified_as": {"net spin moment": "in its own antiferromagnetic order"}, "values": {"magnetic order": "antiferromagnetic", "net spin moment": 0.0, "spin moment of Fe": 3.74}, "volume_above_measured_percent": -3.9, "vCPU_hours": 9.1, "longest_run": "Our DFT code, LDA single point with band energies (160 atoms, 32 k-points, bands at 17 k-points, spin-polarised): 10 min on 16 vCPUs (Intel Xeon)"}], "GGAs": [{"method": "AM05", "program": "VASP 6.6.1", "qualified_as": {"net spin moment": "in its own antiferromagnetic order"}, "values": {"magnetic order": "antiferromagnetic", "net spin moment": 0.0, "spin moment of Fe": 3.82}, "volume_above_measured_percent": 0.2}, {"method": "BLYP", "program": "our DFT code", "qualified_as": {"net spin moment": "in its own antiferromagnetic order"}, "values": {"magnetic order": "antiferromagnetic", "net spin moment": 0.0, "spin moment of Fe": 3.84}, "volume_above_measured_percent": 5.8, "vCPU_hours": 5.2, "longest_run": "Our DFT code, BLYP single point with band energies (160 atoms, 32 k-points, bands at 16 k-points, spin-polarised): 4.2 min on 16 vCPUs (AMD EPYC)"}, {"method": "PBE", "program": "our DFT code", "qualified_as": {"net spin moment": "in its own antiferromagnetic order"}, "values": {"magnetic order": "antiferromagnetic", "net spin moment": 0.0, "spin moment of Fe": 3.85}, "volume_above_measured_percent": 3.1, "vCPU_hours": 7.3, "longest_run": "Our DFT code, PBE single point with band energies (160 atoms, 32 k-points, bands at 26 k-points, spin-polarised): 8.0 min on 16 vCPUs (AMD EPYC)"}, {"method": "PBEsol", "program": "our DFT code", "qualified_as": {"net spin moment": "in its own antiferromagnetic order"}, "values": {"magnetic order": "antiferromagnetic", "net spin moment": 0.0, "spin moment of Fe": 3.81}, "volume_above_measured_percent": -0.5, "vCPU_hours": 8.8, "longest_run": "Our DFT code, PBEsol single point with band energies (160 atoms, 32 k-points, bands at 26 k-points, spin-polarised): 13 min on 16 vCPUs (Intel Xeon)"}, {"method": "revPBE", "program": "our DFT code", "qualified_as": {"net spin moment": "in its own antiferromagnetic order"}, "values": {"magnetic order": "antiferromagnetic", "net spin moment": 0.0, "spin moment of Fe": 3.87}, "volume_above_measured_percent": 5.6, "vCPU_hours": 4.5, "longest_run": "Our DFT code, revPBE single point with band energies (160 atoms, 32 k-points, bands at 4 k-points, spin-polarised): 2.5 min on 16 vCPUs (AMD EPYC)"}, {"method": "RPBE", "program": "our DFT code", "qualified_as": {"net spin moment": "in its own antiferromagnetic order"}, "values": {"magnetic order": "antiferromagnetic", "net spin moment": 0.0, "spin moment of Fe": 3.88}, "volume_above_measured_percent": 6.5, "vCPU_hours": 5.6, "longest_run": "Our DFT code, RPBE single point (160 atoms, 32 k-points, spin-polarised): 3.0 min on 16 vCPUs (AMD EPYC)"}], "GGAs with dispersion forces": [{"method": "BEEF-vdW", "program": "VASP 6.6.1", "qualified_as": {"net spin moment": "in its own antiferromagnetic order"}, "values": {"magnetic order": "antiferromagnetic", "net spin moment": 0.0, "spin moment of Fe": 3.89}, "volume_above_measured_percent": 4.0}, {"method": "optB86b-vdW", "program": "VASP 6.6.1", "qualified_as": {"net spin moment": "in its own antiferromagnetic order"}, "values": {"magnetic order": "antiferromagnetic", "net spin moment": 0.0, "spin moment of Fe": 3.84}, "volume_above_measured_percent": 0.7}, {"method": "optB88-vdW", "program": "VASP 6.6.1", "qualified_as": {"net spin moment": "in its own antiferromagnetic order"}, "values": {"magnetic order": "antiferromagnetic", "net spin moment": 0.0, "spin moment of Fe": 3.84}, "volume_above_measured_percent": 1.5}, {"method": "PBE+D3", "program": "our DFT code", "qualified_as": {"net spin moment": "in its own antiferromagnetic order"}, "values": {"magnetic order": "antiferromagnetic", "net spin moment": 0.0, "spin moment of Fe": 3.83}, "volume_above_measured_percent": 0.9, "vCPU_hours": 15, "longest_run": "Our DFT code, PBE+D3 single point with band energies (160 atoms, 32 k-points, bands at 26 k-points, spin-polarised): 33 min on 16 vCPUs (Intel Xeon)"}, {"method": "rev-vdW-DF2", "program": "VASP 6.6.1", "qualified_as": {"net spin moment": "in its own antiferromagnetic order"}, "values": {"magnetic order": "antiferromagnetic", "net spin moment": 0.0, "spin moment of Fe": 3.83}, "volume_above_measured_percent": 0.9}, {"method": "revPBE+D3", "program": "our DFT code", "qualified_as": {"net spin moment": "in its own antiferromagnetic order"}, "values": {"magnetic order": "antiferromagnetic", "net spin moment": 0.0, "spin moment of Fe": 3.85}, "volume_above_measured_percent": 1.1, "vCPU_hours": 5.5, "longest_run": "Our DFT code, revPBE+D3 single point with band energies (160 atoms, 32 k-points, bands at 6 k-points, spin-polarised): 3.5 min on 16 vCPUs (AMD EPYC)"}, {"method": "rVV10", "program": "VASP 6.6.1", "qualified_as": {"net spin moment": "in its own antiferromagnetic order"}, "values": {"magnetic order": "antiferromagnetic", "net spin moment": 0.0, "spin moment of Fe": 3.83}, "volume_above_measured_percent": 3.0}, {"method": "vdW-DF-cx", "program": "VASP 6.6.1", "qualified_as": {"net spin moment": "in its own antiferromagnetic order"}, "values": {"magnetic order": "antiferromagnetic", "net spin moment": 0.0, "spin moment of Fe": 3.84}, "volume_above_measured_percent": 0.1}, {"method": "vdW-DF2", "program": "VASP 6.6.1", "qualified_as": {"net spin moment": "in its own antiferromagnetic order"}, "values": {"magnetic order": "antiferromagnetic", "net spin moment": 0.0, "spin moment of Fe": 3.84}, "volume_above_measured_percent": 6.5}, {"method": "vdW-DF3-opt2", "program": "VASP 6.6.1", "qualified_as": {"net spin moment": "in its own antiferromagnetic order"}, "values": {"magnetic order": "antiferromagnetic", "net spin moment": 0.0, "spin moment of Fe": 3.83}, "volume_above_measured_percent": 0.4}], "meta-GGAs": [{"method": "LAK", "program": "VASP 6.6.1", "qualified_as": {"net spin moment": "in its own antiferromagnetic order"}, "values": {"magnetic order": "antiferromagnetic", "net spin moment": 0.0, "spin moment of Fe": 4.05}, "volume_above_measured_percent": 1.4}, {"method": "revTPSS", "program": "VASP 6.6.1", "qualified_as": {"net spin moment": "in its own antiferromagnetic order"}, "values": {"magnetic order": "antiferromagnetic", "net spin moment": 0.0, "spin moment of Fe": 3.9}, "volume_above_measured_percent": 1.0}, {"method": "r²SCAN", "program": "our DFT code", "qualified_as": {"net spin moment": "in its own antiferromagnetic order"}, "values": {"magnetic order": "antiferromagnetic", "net spin moment": 0.0, "spin moment of Fe": 3.99}, "volume_above_measured_percent": 0.0, "vCPU_hours": 5.6, "longest_run": "Our DFT code, r²SCAN single point with band energies (160 atoms, 32 k-points, bands at 4 k-points, spin-polarised): 4.8 min on 16 vCPUs (Intel Xeon)"}, {"method": "r²SCAN", "program": "VASP 6.6.1", "qualified_as": {"net spin moment": "in its own antiferromagnetic order"}, "values": {"magnetic order": "antiferromagnetic", "net spin moment": 0.0, "spin moment of Fe": 3.99}, "volume_above_measured_percent": -0.1}, {"method": "r²SCAN+D3", "program": "our DFT code", "qualified_as": {"net spin moment": "in its own antiferromagnetic order"}, "values": {"magnetic order": "antiferromagnetic", "net spin moment": 0.0, "spin moment of Fe": 3.98}, "volume_above_measured_percent": -0.9, "vCPU_hours": 5.7, "longest_run": "Our DFT code, r²SCAN+D3 single point (80 atoms, 4×4×4 k-mesh, spin-polarised): 4.0 min on 16 vCPUs (Intel Xeon)"}, {"method": "r²SCAN+D4", "program": "our DFT code", "qualified_as": {"net spin moment": "in its own antiferromagnetic order"}, "values": {"magnetic order": "antiferromagnetic", "net spin moment": 0.0, "spin moment of Fe": 3.99}, "volume_above_measured_percent": -0.7, "vCPU_hours": 6.2, "longest_run": "Our DFT code, r²SCAN+D4 single point with band energies (160 atoms, 32 k-points, bands at 6 k-points, spin-polarised): 6.8 min on 16 vCPUs (Intel Xeon)"}, {"method": "r²SCAN+rVV10", "program": "our DFT code", "qualified_as": {"net spin moment": "in its own antiferromagnetic order"}, "values": {"magnetic order": "antiferromagnetic", "net spin moment": 0.0, "spin moment of Fe": 3.98}, "volume_above_measured_percent": -0.9, "vCPU_hours": 5.0, "longest_run": "Our DFT code, r²SCAN+rVV10 single point with band energies (160 atoms, 32 k-points, bands at 4 k-points, spin-polarised): 3.0 min on 16 vCPUs (AMD EPYC)"}], "functionals with a Hubbard U": [{"method": "PBE+U", "program": "our DFT code", "qualified_as": {"net spin moment": "in its own antiferromagnetic order"}, "values": {"magnetic order": "antiferromagnetic", "net spin moment": 0.0, "spin moment of Fe": 3.98}, "volume_above_measured_percent": 3.3, "vCPU_hours": 7.4, "longest_run": "Our DFT code, PBE+U single point with band energies (160 atoms, 32 k-points, bands at 4 k-points, spin-polarised): 11 min on 16 vCPUs (Intel Xeon)"}, {"method": "r²SCAN+U", "program": "our DFT code", "qualified_as": {"net spin moment": "in its own antiferromagnetic order"}, "values": {"magnetic order": "antiferromagnetic", "net spin moment": 0.0, "spin moment of Fe": 4.07}, "volume_above_measured_percent": 0.2, "vCPU_hours": 8.3, "longest_run": "Our DFT code, r²SCAN+U single point (80 atoms, 4×4×4 k-mesh, spin-polarised): 13 min on 16 vCPUs (Intel Xeon)"}], "hybrid functionals": [{"method": "B3LYP", "program": "our DFT code", "qualified_as": {"magnetic order": "its energy against the other sort of order wasn't established", "net spin moment": "in its own antiferromagnetic order"}, "values": {"magnetic order": "antiferromagnetic", "net spin moment": 0.0, "spin moment of Fe": 4.05}, "volume_above_measured_percent": 2.3, "vCPU_hours": 12, "longest_run": "Our DFT code, B3LYP single point (80 atoms, 2 k-points, spin-polarised): 9.3 min on 16 vCPUs (Intel Xeon)"}, {"method": "HSE06", "program": "our DFT code", "qualified_as": {"magnetic order": "its energy against the other sort of order wasn't established", "net spin moment": "in its own antiferromagnetic order"}, "values": {"magnetic order": "antiferromagnetic", "net spin moment": 0.0, "spin moment of Fe": 4.1}, "volume_above_measured_percent": 0.1, "vCPU_hours": 14, "longest_run": "Our DFT code, HSE06 single point (80 atoms, 2 k-points, spin-polarised): 16 min on 16 vCPUs (Intel Xeon)"}, {"method": "HSE06+D3", "program": "our DFT code", "qualified_as": {"magnetic order": "its energy against the other sort of order wasn't established", "net spin moment": "in its own antiferromagnetic order"}, "values": {"magnetic order": "antiferromagnetic", "net spin moment": 0.0, "spin moment of Fe": 4.09}, "volume_above_measured_percent": -2.2, "vCPU_hours": 18, "longest_run": "Our DFT code, HSE06+D3 single point (80 atoms, 2 k-points, spin-polarised): 16 min on 16 vCPUs (Intel Xeon)"}, {"method": "HSEsol", "program": "our DFT code", "qualified_as": {"magnetic order": "its energy against the other sort of order wasn't established", "net spin moment": "in its own antiferromagnetic order"}, "values": {"magnetic order": "antiferromagnetic", "net spin moment": 0.0, "spin moment of Fe": 4.08}, "volume_above_measured_percent": -2.3, "vCPU_hours": 35, "longest_run": "Our DFT code, HSEsol relaxation (80 atoms, 2 k-points, spin-polarised, 5 steps): 35 min on 16 vCPUs (Intel Xeon)"}, {"method": "PBE0", "program": "our DFT code", "qualified_as": {"magnetic order": "its energy against the other sort of order wasn't established", "net spin moment": "in its own antiferromagnetic order"}, "values": {"magnetic order": "antiferromagnetic", "net spin moment": 0.0, "spin moment of Fe": 4.1}, "volume_above_measured_percent": 0.0, "vCPU_hours": 11, "longest_run": "Our DFT code, PBE0 single point (80 atoms, 2 k-points, spin-polarised): 6.3 min on 16 vCPUs (AMD EPYC)"}, {"method": "r²SCAN0", "program": "our DFT code", "qualified_as": {"magnetic order": "its energy against the other sort of order wasn't established", "net spin moment": "in its own antiferromagnetic order"}, "values": {"magnetic order": "antiferromagnetic", "net spin moment": 0.0, "spin moment of Fe": 4.17}, "volume_above_measured_percent": -1.6, "vCPU_hours": 15, "longest_run": "Our DFT code, r²SCAN0 single point (80 atoms, 2 k-points, spin-polarised): 13 min on 16 vCPUs (Intel Xeon)"}, {"method": "r²SCANh", "program": "our DFT code", "qualified_as": {"magnetic order": "its energy against the other sort of order wasn't established", "net spin moment": "in its own antiferromagnetic order"}, "values": {"magnetic order": "antiferromagnetic", "net spin moment": 0.0, "spin moment of Fe": 4.07}, "volume_above_measured_percent": -0.7, "vCPU_hours": 11, "longest_run": "Our DFT code, r²SCANh single point (80 atoms, 2 k-points, spin-polarised): 7.1 min on 16 vCPUs (AMD EPYC)"}]}, "without_a_value": [{"methods": ["SCAN in VASP"], "why": "Our set-up doesn't run it."}, {"methods": ["OFR2 in VASP"], "why": "Our set-up doesn't run it."}]}